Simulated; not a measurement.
{"formula": "Zr4RhPd", "space_group": "P4/mcc", "property": "plasma frequency and Fermi velocity", "method": {"name": "r²SCAN", "program": "The DFT code and BoltzTraP2 26.3.1", "known_error": "In our tests on 28 metals, its plasma frequencies missed the measured ones by 13% in the median and were mostly too high, most of all in the magnets Fe and FeSn, at 1.7 and 2.6 times the measured."}, "notes": ["BoltzTraP2 interpolated the bands from 564 irreducible k-points. The sums over the Fermi surface are at 300 K, without spin–orbit coupling. The plasma frequency is Drude's, unscreened. All electrons are taken to have one mean free path λ, which isn't calculated. Correlations that make electrons heavier are left out."], "values": {"plasma_frequency_eV": 2.7, "rms_fermi_velocity_1e5_m_per_s": 2.14, "resistivity_times_mean_free_path_1e-16_ohm_m2": 16.4, "lowest_plasma_frequency_eV": 2.59, "highest_plasma_frequency_eV": 2.89, "resistivity_times_mean_free_path_along_best_axis_1e-16_ohm_m2": 14.7, "resistivity_times_mean_free_path_along_worst_axis_1e-16_ohm_m2": 17.4}, "structure": {"cell": {"a": 6.591, "c": 5.521}, "sites": [["Zr", "8m", 0.1567, 0.3334, 0], ["Rh", "2a", 0, 0, 0.25], ["Pd", "2c", 0.5, 0.5, 0.25]], "relaxed_in": "r²SCAN", "starting_structure": "a calculated one from the Alexandria database"}, "ground_state": {"method": "r²SCAN", "program": "dft", "energy_above_hull_meV_per_atom": 10, "magnetic_order": "none"}, "notes_on_the_results": {"notes": ["The plasma frequency is 2.59 eV in the ab plane and 2.89 along c, with a root mean square of 2.70. On their own k-mesh, these sums have 1.22 states per eV and atom at the Fermi level.", "The resistivity times λ is 17.4 × 10⁻¹⁶ Ω m² in the ab plane and 14.7 along c, with a harmonic mean of 16.4.", "The remaining notes are on the crystal's structure and ground state.", "The crystal lies 10 meV per atom above another structure of this formula, one from OQMD in space group Cmmm."]}, "run_times": {"this_property": ["r²SCAN single point with band energies (12 atoms, 180 k-points, bands at 42 k-points): 25 s on 4 vCPUs (Intel Xeon).", "r²SCAN single point with band energies, 6 runs (12 atoms, 180 k-points): from 10 s (bands at 96 k-points) to 42 s (bands at 320 k-points) on 16 vCPUs, summing to 2.5 min.", "BoltzTraP2, band interpolation and Boltzmann transport, 4 runs (12 atoms, 12 bands): from 3 s (42 irreducible k-points) to 4 s (564 irreducible k-points) on 4 vCPUs (AMD EPYC), summing to 13 s.", "Together these used 42 vCPU-minutes."]}}